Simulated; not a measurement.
{"formula": "KLiV2O6", "space_group": "C2/c", "property": "orbital make-up of the electronic states", "method": {"name": "r²SCAN, with Löwdin's projections of the states", "program": "our DFT code", "known_error": "In our tests on 61 crystals, our DFT code and VASP agreed within 0.05 eV on a centre and 1 point on a share nine times in ten, but another choice of orbitals often changes a share by 10 to 60% of itself, and typically moves a centre by 0.1 eV, or by 0.3 for an early metal's d and 0.7 for a metal's p."}, "notes": ["Our DFT code projects the states on free atoms' orbitals, made orthogonal by Löwdin's method, and our own script averages over energy, so counts and shares are approximate.", "A shell's centre is the mean energy of the middle 80% of its filled states, over all its element's atoms, and its marks are the means around their 10% and 90% points. Its count includes its share of the bonds, so a formally empty shell has one too.", "What a shell has below the lowest energy that is counted, as in the 2s bands of N, O and F, is left out, so its count can be short.", "Energies are from the valence-band top, and states are counted down to −12 eV, or −17 for K 3p. A shell may have gaps between its marks, so its centre is a mean and needn't be a level. Weight in a distant band can pull a mark far out, and the centre too.", "The shares of the highest filled and the lowest empty state are means over any states that are degenerate with them. Those within 0.3 eV can differ, since a flatter band nearby can outweigh that state.", "The rest of the states lies in shells that aren't named, such as most elements' outer s, or in no orbital, as between the atoms. Most metals' empty p shells aren't projected on, so their neighbours' counts and shares take in part of that weight.", "The remaining notes are on the crystal's structure and ground state.", "In a chromate or an alkali metal's vanadate, the gap in r²SCAN can be too wide, as four were by 15 to 23% in our tests."], "structure": {"cell": {"a": 10.039, "b": 11.16, "c": 5.823, "beta": 110.45}, "sites": [["K", "4e", 0, 0.1096, 0.25], ["Li", "4e", 0, 0.7795, 0.25], ["V", "8f", 0.183, 0.4199, 0.1745], ["O", "8f", 0.0993, 0.2947, 0.0654], ["O", "8f", 0.1432, 0.1035, 0.7295], ["O", "8f", 0.1438, 0.4702, 0.4382]], "relaxed_in": "r²SCAN", "starting_structure": "a calculated one from the Alexandria database"}, "values": {"filled_shells": {"K 3p": {"electrons_per_atom": 6.0, "centre_eV": -10.78, "lower_mark_eV": -10.9, "upper_mark_eV": -10.7}, "V 3d": {"electrons_per_atom": 2.9, "centre_eV": -2.9, "lower_mark_eV": -3.9, "upper_mark_eV": -1.7}, "O 2p": {"electrons_per_atom": 4.8, "centre_eV": -1.85, "lower_mark_eV": -3.6, "upper_mark_eV": -0.3}}, "shares_within_0.3_eV_of_the_valence_band_top_percent": {"O 2p": 98, "V 3d": 1, "the rest": 1}, "shares_within_0.3_eV_of_the_conduction_band_bottom_percent": {"V 3d": 73, "O 2p": 23, "the rest": 4}, "shares_of_the_highest_filled_state_percent": {"O 2p": 99, "the rest": 1}, "shares_of_the_lowest_empty_state_percent": {"V 3d": 75, "O 2p": 20, "the rest": 5}}, "ground_state": {"method": "r²SCAN", "program": "our DFT code", "energy_above_hull_meV_per_atom": 19, "magnetic_order": "none"}, "notes_on_the_results": {"notes": ["The highest energy at which K 3p holds most of the states is −10.64 eV, and the next band begins 6.60 eV above that."]}, "run_times": {"this_property": ["Our DFT code, r²SCAN single point with density of states (20 atoms, 80 k-points, 640-point k-mesh for the density of states): 23 s on 16 vCPUs (AMD EPYC)."]}}